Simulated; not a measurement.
{"formula": "DyVO4", "space_group": "I4_1/amd", "property": "relaxed structure and ground state", "method": {"name": "r²SCAN+rVV10", "program": "our DFT code", "in_general": "The crystal is relaxed with density functional theory in our DFT code, a plane-wave PAW code, using r²SCAN+rVV10, with spin. That is r²SCAN, a meta-GGA functional, with the nonlocal rVV10 term for dispersion forces. DFT starts from a learned potential's guess (PET-MAD or PET-OMat) where that lies near the starting structure, and from the starting structure too where the guess goes far. A few collinear magnetic orders are tried wherever a moment survives, and the relaxation keeps the starting symmetry unless such an order lowers it. All this is at 0 K, for perfectly ordered crystals, without zero-point energy, spin–orbit coupling or a Hubbard U.", "caveats": ["Holding 4f in the core leaves false steps in formation energy. Beyond La's own error against measurement, our sesquioxides in plain r²SCAN are bound too weakly by 0.4 eV for each Pr, 0.25 for Nd and 0.1 for Sm, and too strongly by up to 0.1 for Tb to Er and 0.2 for Tm.", "The steps are smaller in alloys. The energy above competing phases mostly cancels these steps. A frozen 4f shell overstates the lanthanides' contraction. In our r²SCAN tests against measured cells, insulators' volumes were typically 2% too large with Pr or Nd and 1 to 2% too small with Dy to Tm, against 0.5% too large with Y, La or Lu.", "Our PAW files hold the 4f electrons of Dy in the core, as those of a trivalent ion, so its 4f moments and levels are left out unless a method treats that shell by name."]}, "notes": ["Dy is calculated as trivalent, with its 4f electrons held in the core, so their moment and levels are left out. Its PAW file is pslibrary's, regenerated by Quantum ESPRESSO 7.5's atomic code with an added f projector that was set by agreement with VASP.", "Holding 4f in the core leaves false steps in formation energy. Beyond La's own error against measurement, our sesquioxides in plain r²SCAN are bound too weakly by 0.4 eV for each Pr, 0.25 for Nd and 0.1 for Sm, and too strongly by up to 0.1 for Tb to Er and 0.2 for Tm. Gd's and Lu's, with 4f in the valence, are 0.15 and 0.2 too weak on that scale. The steps are smaller in alloys. The energy above competing phases mostly cancels these steps. A frozen 4f shell overstates the lanthanides' contraction. In our r²SCAN tests against measured cells, insulators' volumes were typically 2% too large with Pr or Nd and 1 to 2% too small with Dy to Tm, against 0.5% too large with Y, La or Lu."], "structure": {"origin_choice": 2, "cell": {"a": 7.095, "c": 6.258}, "sites": [["Dy", "4a", 0, 0.75, 0.125], ["V", "4b", 0, 0.25, 0.375], ["O", "16h", 0, 0.0655, 0.2006]], "relaxed_in": "r²SCAN+rVV10", "starting_structure": "a measured one from the Crystallography Open Database", "before_relaxation": {"space_group": "I4_1/amd", "origin_choice": 2, "cell": {"a": 7.143, "c": 6.313}, "sites": [["Dy", "4a", 0, 0.75, 0.125], ["V", "4b", 0, 0.25, 0.375], ["O", "16h", 0, 0.065, 0.199]]}}, "values": {"volume_Å3_per_atom": 13.12, "density_g_per_cm3": 5.85, "band_gap_eV": 3.33, "least_direct_gap_eV": 3.33, "magnetic_order_without_4f_moments": "none"}, "measured": ["Measured at an unlisted temperature: a = 7.143 Å and c = 6.313 Å (Fuess and Kallel, Journal of Solid State Chemistry 5, 11, 1972; COD 1526060). The relaxed volume is 2.2% smaller. In the measured cell, the relaxed fractional coordinates put every atom within 0.02 Å of its measured place."], "notes_on_the_results": {"notes": ["Relaxed DyVO₄: space group I4_1/amd, 12 atoms in the primitive cell, 13.12 Å³ per atom, 5.85 g/cm³", "Neighbours: Dy has 8 O (4 at 2.29 and 4 at 2.42 Å) [distorted DyO₈ triangular dodecahedron]. V has 4 O at 1.70 Å [VO₄ tetrahedron, angles 100 to 114°]. O has 1 V at 1.70 Å and 2 Dy at 2.29 and 2.42 Å. The shortest Dy–V distance is 3.13 Å, Dy–Dy 3.88 Å and V–V 3.88 Å.", "Formation energy: −3.357 eV per atom, from hcp Dy (space group P6_3/mmc), bcc V (space group Im-3m) and O₂ molecules.", "Magnetism: no moments survive from a start with parallel spins. Dy's 4f moment is left out, since its 4f electrons are held in the core.", "Band gap (r²SCAN+rVV10): 3.33 eV, direct, at Γ."]}, "run_times": {"this_calculation": ["Our DFT code, r²SCAN+rVV10 single point, 2 runs (12 atoms): 12 s (256 k-points) and 22 s (4×4×4 k-mesh, spin-polarised) on 4 vCPUs (Intel Xeon).", "Our DFT code, r²SCAN+rVV10 relaxation (12 atoms, 4×4×4 k-mesh, 6 steps): 38 s on 4 vCPUs (Intel Xeon).", "Our DFT code, r²SCAN+rVV10 single point with band energies, 3 runs (12 atoms, 4×4×4 k-mesh): from 8 s (bands at 10 k-points) to 11 s (bands at 60 k-points) on 4 vCPUs, summing to 28 s.", "Together these used 6.7 vCPU-minutes."]}}